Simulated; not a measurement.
{"formula": "Ba6Rh2Ag", "space_group": "P-31m", "property": "magnetic ground state among collinear orders", "method": {"name": "r²SCAN", "program": "dft", "known_error": "On metals with no moment on V to Ni or in an f shell in our tests, it told rightly whether a magnet has a net moment or is an antiferromagnet in 4 of 7, gave moments to 7 of 18 that have no magnetic order, and made weak magnets' moments several times too large. Its competing phases and elements may have used any of our builds. Put on one zero, their energies agreed within 0.13 meV per atom in nine of ten, but about one magnetic run in fifty ended in another state."}, "caution": "Some of these results are doubtful; see the notes after them.", "structure": {"cell": {"a": 7.803, "c": 7.649}, "sites": [["Ba", "6k", 0.3513, 0, 0.2239], ["Rh", "2c", "1/3", "2/3", 0], ["Ag", "1b", 0, 0, 0.5]], "relaxed_in": "r²SCAN", "starting_structure": "a calculated one from the Alexandria database"}, "values": {"magnetic_order": "ferromagnetic", "kind_of_order_is_decided_in_this_method": false, "net_moment_μB_per_formula_unit": 0.33, "magnetisation_T": 0.01, "spin_polarisation_at_fermi_level_percent": -28, "list_of_orders": [{"order": "parallel spins", "energy_meV_per_magnetic_atom": 0}, {"order": "no moments", "energy_meV_per_magnetic_atom": 13.5}]}, "ground_state": {"method": "r²SCAN", "program": "dft", "energy_above_hull_meV_per_atom": 21}, "notes_on_the_results": {"notes": ["By their coarse meshes of k-points, the list's energies can be several meV off.", "The polarisation is averaged over about 0.1 eV, and is negative since it favours the minority spin.", "The magnetic order is undecided, since no order with opposed spins was tried. The values are for parallel spins. The moment lies between the atoms. DFT often gives a metal weak moments that the real one lacks, so this one's may not be real.", "This is the lowest state found from two collinear starts. The list's distances and energies, per Rh, are from rougher runs with fewer k-points, on the structure relaxed from parallel spins. With the two compared states relaxed and with the full k-points, the best other state lies 9.2 meV per Rh higher. Most of the moment lies outside the spheres of the atoms that count as magnetic, so these energies aren't couplings between those atoms' spins."]}}